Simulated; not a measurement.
{"formula": "Cs3Cd2PuBr9", "space_group": "P-3m1", "property": "Bader charges", "method": {"name": "r²SCAN+U (U = 1 eV on Pu), with Bader's analysis of the density", "program": "our DFT code", "known_error": "In our tests on over 100 crystals, our DFT code's and VASP's mean charges of an element differed by 0.01 e in the median, and by about 0.3 e at most, in perchlorates, where our DFT code's match a calculation with all the electrons."}, "notes": ["Sites are numbered by element in the order of the structure's list, and are given only where an element's atoms differ by 0.05 e or more.", "A Bader charge is not an oxidation state: in a salt it's usually smaller, and in an alloy it also counts how the atoms share the space.", "Our own script averages the atoms' charges, and gives any maximum of the density on a bond between two like atoms of a non-metal or metalloid to those atoms.", "Electrons between the atoms, as in an electride, count as an atom's unless the density has a maximum there.", "The values leave out spin–orbit coupling.", "The remaining notes are on the crystal's structure and ground state.", "In our tests, r²SCAN+U put plutonium's dihalides, Pu₂Cl₅ and Pu₂Br₅ 40 to 110 meV per atom below mixtures of the metal and the trihalide. That is doubtful, since a study of the phase diagram of Pu and PuCl₃ found no lower chloride (Los Alamos report LADC-5728).", "The ground state's moments on plutonium are the spins alone, without the orbital moments that spin–orbit coupling brings. The real moments on plutonium, and their order, may be quite different, and in many such metals they vanish.", "r²SCAN+U can choose the wrong magnetic order, or give one to a crystal that really has none."], "caution": "The crystal's structure or ground state is in some doubt; see the notes after the results.", "values": {"mean_charges_e": {"Cs": 0.88, "Cd": 0.99, "Pu": 1.71, "Br": -0.71}, "charges_of_unlike_sites_e": {"Br1": -0.67, "Br2": -0.72}, "mean_basin_volumes_Å3": {"Cs": 42.2, "Cd": 18.2, "Pu": 22.6, "Br": 40.5}}, "structure": {"cell": {"a": 8.055, "c": 9.849}, "sites": [["Cs", "1a", 0, 0, 0], ["Cs", "2d", "1/3", "2/3", 0.3225], ["Cd", "2d", "1/3", "2/3", 0.8465], ["Pu", "1b", 0, 0, 0.5], ["Br", "3e", 0.5, 0, 0], ["Br", "6i", 0.1717, 0.8283, 0.6691]], "relaxed_in": "r²SCAN+U (U = 1 eV on Pu)", "starting_structure": "a calculated one from the Alexandria database"}, "ground_state": {"method": "r²SCAN+U", "program": "our DFT code", "energy_above_hull_meV_per_atom": 54, "magnetic_order": "antiferromagnetic"}, "notes_on_the_results": {"notes": ["The remaining notes are on the crystal's structure and ground state.", "An order of the f orbitals strains the crystal by up to 0.2% and shifts atoms by up to 0.06 Å, which is averaged out in the structure that is given.", "The crystal comes out as a metal with its U, which suits insulators: a U favours moments, and an order of charges or orbitals that would open a gap can be missed."]}, "run_times": {"this_property": ["Our DFT code, r²SCAN+U single point with Bader charges (30 atoms, 72 k-points, spin-polarised): 3.8 min on 16 vCPUs (Intel Xeon)."]}}